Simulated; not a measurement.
{"formula": "CaWO4", "space_group": "Cmc2_1", "property": "large polarons", "method": {"name": "r²SCAN, by Fröhlich's model and Feynman's solution of it, from the band masses, the Born charges and the vibrations at Γ", "program": "dft", "known_error": "In our tests on six simple semiconductors and halides, the electrons' coupling lay within 20% of the value that follows from measurements in five (listed by Devreese, arXiv:cond-mat/0004497) and was half of it in CuCl (whose measured phonon we took from memory), and holes, edges of d or f bands and compounds of Pb, Bi or Po weren't tested."}, "notes": ["Spin–orbit coupling is left out. Where an edge is made of the levels of W, other than s levels, it can change that carrier's mass severalfold, and the other values change with the mass.", "Masses are in electron masses, at the polar phonons' energy from each band edge, and α is the Fröhlich coupling. The model leaves out short-range forces, which can trap a carrier whatever its α.", "Here k is in the reciprocal vectors of the cell that is given.", "The remaining notes are on the crystal's structure and ground state.", "The gap in r²SCAN is typically 20 to 30% too narrow, by our tests."], "caution": "Some of these results are doubtful; see the notes after them.", "structure": {"cell": {"a": 3.822, "b": 14.762, "c": 5.465}, "sites": [["Ca", "4a", 0, 0.1806, 0], ["W", "4a", 0, 0.4105, 0.0505], ["O", "4a", 0, 0.0865, 0.5879], ["O", "4a", 0, 0.3059, 0.2566], ["O", "4a", 0, 0.3418, 0.7792], ["O", "4a", 0, 0.4785, 0.389]], "relaxed_in": "r²SCAN", "starting_structure": "a calculated one from the Alexandria database"}, "values": {"electron_frohlich_coupling": null, "electron_polaron_binding_meV": null, "electron_polaron_mass_m_e": null, "hole_frohlich_coupling": null, "hole_polaron_binding_meV": null, "hole_polaron_mass_m_e": null, "mean_longitudinal_polar_phonon_meV": null}, "ground_state": {"method": "r²SCAN", "program": "dft", "energy_above_hull_meV_per_atom": 102, "magnetic_order": "none"}, "notes_on_the_results": {"notes": ["A vibration at Γ is imaginary, at 151i cm⁻¹, so the crystal would distort. That vibration's kinetic energy is 61% O and 32% W.", "ε∞ is 4.72. What follows is for the undistorted crystal, and leaves out any vibration that stays imaginary with the long wave's own field. By the others, 1/ε∞ − 1/ε₀, as a mean over directions, is 0.245, which is over 1/ε∞, as it can be only in an unstable crystal. The longitudinal polar modes that screen most lie between 6 and 110 meV. One mean stands for them only roughly. Of all this, only ε∞ counts as a value.", "Electrons, at a point near k = (0, 1, 0.38): the conductivity mass is 1.3, and α uses ⟨√m⟩² = 1.5. Summed over the polar modes, α is 6.37, and with a mean phonon of 40 meV the length √(ħ/2mω) is 8.0 Å. The polaron is bound by 291 meV, and its mass is 33. With the band's anisotropy, the coupling is taken to add to the polaron's mass as α = 7.66 would in a round band. By direction and band, the masses run from about 0.88 to 3.4 or more, so one mass stands for them only roughly. The polaron's binding and mass are unsure, since so strongly coupled a carrier may well trap itself and hop, which a large polaron's model doesn't describe. None of these numbers for the electrons counts as a value, since the crystal would distort.", "Holes, at a point near k = (0.5, 0, 0.33): the conductivity mass is 1.7, and α uses ⟨√m⟩² = 5.0. Summed over the polar modes, α is 10.41, and with a mean phonon of 44 meV the length √(ħ/2mω) is 4.2 Å. The polaron is bound by 640 meV, and its mass is 760. With the band's anisotropy, the coupling is taken to add to the polaron's mass as α = 13.21 would in a round band. By direction and band, the masses run from about 1.3 to 50 or more, so one mass stands for them only roughly. The polaron's binding and mass are unsure, since so strongly coupled a carrier may well trap itself and hop, which a large polaron's model doesn't describe. None of these numbers for the holes counts as a value, since the crystal would distort, and since in some directions their band turns back short of the energy at which its mass is fitted, which can make the conductivity mass several times too light.", "The remaining notes are on the crystal's structure and ground state.", "The crystal lies 102 meV per atom above another structure of this formula, a measured one (COD 9009627) in space group I4_1/a."]}, "run_times": {"this_property": ["r²SCAN DFPT Γ-point phonons, permittivity and Born charges with their ground state (12 atoms, 60 k-points, 200-point k-mesh for the density and further k-points of its own for the field's response): 63 s on 16 vCPUs (Intel Xeon).", "r²SCAN single point with band energies, 3 runs (12 atoms, 60 k-points): from 11 s (bands at 1 k-point) to 34 s (bands at 105 k-points) on 4 vCPUs (Intel Xeon), summing to 58 s.", "r²SCAN single point with band energies (12 atoms, 60 k-points, bands at 197 k-points): 10 s on 16 vCPUs (Intel Xeon).", "Together these used 23 vCPU-minutes."]}}